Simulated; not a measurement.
{"formula": "C6H6Cl2CuN4", "space_group": "P2_1", "property": "refractive index and optical absorption", "method": {"name": "r²SCAN+rVV10 by independent particles, moved to HSE06's gap, without excitons, local fields, phonons or spin–orbit coupling", "program": "dft", "known_error": "We have no test on magnets, and in our tests on 54 other crystals with direct gaps over 1.2 eV, it missed the refractive index measured below the gap by 3% on average."}, "notes": ["In a magnet one shift for all transitions is crude, and those within an ion's own shell, which colour many such crystals, are missing. Local fields would lower the index and the absorption most for light polarised perpendicular to its chains.", "The onsets share the error of HSE06's gap. In our tests on 44 magnetic insulators of 3d metals, HSE06 missed the measured gap, mostly an edge of absorption, by 0.7 eV on average, and was usually too wide.", "The remaining notes are on the crystal's structure and ground state.", "r²SCAN binds monovalent Cu in halides too weakly against divalent Cu and the metal, by 0.3 to 0.5 eV for each Cu atom in our tests against measurement. So it makes the real CuCl, CuBr and CuI unstable, and halides with less Cu too stable.", "Without a U, the gap in r²SCAN+rVV10 of a compound with moments on an open d shell can be several times too narrow.", "r²SCAN+rVV10 can choose the wrong magnetic order, or give one to a crystal that really has none."], "values": {"refractive_index_at_long_wavelengths": 1.84, "electronic_permittivity": 3.39, "refractive_index_at_589_nm": 1.9, "refractive_index_at_589_nm_by_polarisation": {"at 13° from a": 1.73, "at 16° from c": 1.93, "along b": 2.01}, "birefringence_at_long_wavelengths": 0.241, "birefringence_at_589_nm": 0.278, "abbe_number": 18, "onset_of_direct_absorption_at_1_per_μm_eV": 2.93, "onset_above_band_gap_eV": 0.06, "onset_of_direct_absorption_at_10_per_μm_eV": 4.72, "direct_absorption_at_589_nm_per_μm": 0, "efficiency_of_an_ideal_solar_cell_0.5_μm_thick_by_direct_absorption_percent": 3.7}, "structure": {"cell": {"a": 3.744, "b": 14.715, "c": 7.607, "beta": 93.14}, "sites": [["Cu", "2a", 0.1393, 0.0017, 0.3571], ["C", "2a", -0.0119, 0.1515, 0.6415], ["C", "2a", 0.0667, 0.157, 0.8194], ["C", "2a", 0.2817, 0.3129, 0.3225], ["C", "2a", 0.2809, 0.0297, 0.7197], ["C", "2a", 0.3993, 0.3369, 0.4903], ["C", "2a", 0.4469, 0.9448, 0.6842], ["N", "2a", 0.1236, 0.0721, 0.5809], ["N", "2a", 0.2478, 0.079, 0.8662], ["N", "2a", 0.3824, 0.382, 0.2144], ["N", "2a", 0.4337, 0.9191, 0.5157], ["H", "2a", 0.0048, 0.2082, 0.914], ["H", "2a", 0.1593, 0.6978, 0.4448], ["H", "2a", 0.1368, 0.2541, 0.2726], ["H", "2a", 0.323, 0.3869, 0.0817], ["H", "2a", 0.3524, 0.0638, 0.9896], ["H", "2a", 0.3697, 0.3025, 0.6134], ["Cl", "2a", 0.1283, 0.8992, 0.1354], ["Cl", "2a", 0.2829, 0.5964, 0.7706]], "relaxed_in": "r²SCAN+rVV10", "starting_structure": "a measured one from the Crystallography Open Database"}, "ground_state": {"method": "r²SCAN+rVV10", "program": "dft", "energy_above_hull_meV_per_atom": 180, "magnetic_order": "antiferromagnetic"}, "notes_on_the_results": {"notes": ["Every transition is moved up by 1.41 eV, which makes the least direct gap 2.88 eV, as in HSE06. That is also its band gap, to within 0.02 eV.", "The transition across r²SCAN+rVV10's least direct gap is forbidden or nearly so: its Kane energy 2|p|²/m is under 0.01 eV. The first transition at that point whose mean Kane energy is 1 eV or more lies 1.89 eV higher.", "Some polarisation reaches 1 per μm at 2.90 eV, and each has done so by 3.54 eV. But they don't all reach it at once until 3.88 eV.", "Up to 10 eV, the mean ε₂, smoothed by 0.1 eV, has 6 peaks, of which the lowest in energy and the most prominent are 0.30 at 3.1 eV, 7.6 at 4.9 eV, 2.7 at 6.8 eV and 2.9 at 8.4 eV.", "Sunlight (AM1.5G) offers 2.6 mA/cm² above the band gap of 2.87 eV, of which a film 500 nm thick on a mirror, with no reflection at its front, absorbs 1.6. With only the radiative loss of a perfect absorber with that gap, a film's efficiency would be 3.7%."]}, "run_times": {"this_property": ["HSE06 single point with band energies (76 atoms, 10 k-points, bands at 7 k-points, spin-polarised): 3.3 min on 32 vCPUs (Intel Xeon).", "r²SCAN+rVV10 single point with independent-particle optics (76 atoms, 48 k-points, 360 bands, k·p interpolation between the k-points, spin-polarised): 7.5 min on 16 vCPUs (Intel Xeon).", "r²SCAN+rVV10 single point with independent-particle optics (76 atoms, 48 k-points, 1 k-point for the optics, 92 empty bands, spin-polarised): 7.4 min on 16 vCPUs (Intel Xeon).", "Together these used 5.7 vCPU-hours."]}}